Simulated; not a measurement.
{"series": "Core levels after adsorption of CO2 on the bare nonpolar faces of hexagonal semiconductors", "what_changes": "the compound", "about": "These values are gathered from the members' own records, and the series may have further members that aren't given here. A pair of members is compared in the methods that have both. The methods disagree on it if two put it in opposite orders, each by more than any stated margin, and it's otherwise too close to tell if one is within that margin. Signs are counted likewise. A percentage is null where the mean size is within the margin. Agreement between methods doesn't show that they're right.", "quantities": [{"quantity": "O 1s binding energy from the clean face's vacuum level, in eV", "methods_and_checks": ["Plane-wave PAW DFT in VASP 6.6.1, as the difference of total energies with and without a core hole, corrected on a surface for the hole's periodic images. Each functional takes the same structure, which r²SCAN+rVV10 in our DFT code relaxed, mostly from a learned potential's proposal. Each element's binding energies are tied to one measured line, so the functionals' agreement on their size shows little, and it's their changes between members that test them. The runs have a frozen core, and on our test molecules r²SCAN's 2p shifts of Al, Si, P and S were on average 6 to 7% larger than all-electron PySCF's, by up to 0.6 eV, and some metals' were off by as large a share or more. A small shift whose initial- and final-state parts nearly cancel can be off by a larger one. A member with unlike atoms of an element gives the sort that its note names. Unless the quantity names an element, that atom can be of another element from one member to the next, as the one that binds comes first. Outside metals each face has its own zero, its vacuum level, so a change of binding energy between faces includes that of their potentials, and spectra wouldn't show it as it stands. Members can differ in their site and coverage, and their own records have the known errors."], "members": [{"member": "bare AlN(10-10)", "note": "1s of O in CO2, bonded to C, and to Al of the surface; its sort is unchecked against measurements", "r²SCAN": 537.12, "HSE06": 537.09, "PBEsol": 537.17}, {"member": "bare GaN(10-10)", "note": "1s of O in CO2, bonded to C, and to Ga of the surface; its sort is unchecked against measurements", "r²SCAN": 536.53, "HSE06": 536.5, "PBEsol": 536.62}], "agreement": {"margin": 0.1, "all methods": {"on_each_member's_sign": {"agree": 2, "disagree": 0}, "on_each_pair's_order": {"agree": 1, "disagree": 0}}, "HSE06 against r²SCAN": {"on_each_member's_sign": {"agree": 2, "disagree": 0}, "on_each_pair's_order": {"agree": 1, "disagree": 0}, "mean_difference": -0.03, "mean_absolute_difference_as_percent_of_the_mean_size": 0.0, "mean_absolute_difference_in_changes_between_members_as_percent_of_their_mean_size": 0.0}, "PBEsol against r²SCAN": {"on_each_member's_sign": {"agree": 2, "disagree": 0}, "on_each_pair's_order": {"agree": 1, "disagree": 0}, "mean_difference": 0.07, "mean_absolute_difference_as_percent_of_the_mean_size": 0.0, "mean_absolute_difference_in_changes_between_members_as_percent_of_their_mean_size": 6.8}}}, {"quantity": "shift from free CO2's O bonded to C, in eV", "methods_and_checks": ["Plane-wave PAW DFT in VASP 6.6.1, as the difference of total energies with and without a core hole, corrected on a surface for the hole's periodic images. Each functional takes the same structure, which r²SCAN+rVV10 in our DFT code relaxed, mostly from a learned potential's proposal. Each element's binding energies are tied to one measured line, so the functionals' agreement on their size shows little, and it's their changes between members that test them. The runs have a frozen core, and on our test molecules r²SCAN's 2p shifts of Al, Si, P and S were on average 6 to 7% larger than all-electron PySCF's, by up to 0.6 eV, and some metals' were off by as large a share or more. A small shift whose initial- and final-state parts nearly cancel can be off by a larger one. A member with unlike atoms of an element gives the sort that its note names. Unless the quantity names an element, that atom can be of another element from one member to the next, as the one that binds comes first. Outside metals each face has its own zero, its vacuum level, so a change of binding energy between faces includes that of their potentials, and spectra wouldn't show it as it stands. Members can differ in their site and coverage, and their own records have the known errors."], "members": [{"member": "bare AlN(10-10)", "note": "1s of O in CO2, bonded to C, and to Al of the surface; counted from free CO2's O bonded to C; its sort is unchecked against measurements", "r²SCAN": -4.32, "HSE06": -4.33, "PBEsol": -4.26}, {"member": "bare GaN(10-10)", "note": "1s of O in CO2, bonded to C, and to Ga of the surface; counted from free CO2's O bonded to C; its sort is unchecked against measurements", "r²SCAN": -4.91, "HSE06": -4.93, "PBEsol": -4.81}], "agreement": {"margin": 0.1, "all methods": {"on_each_member's_sign": {"agree": 2, "disagree": 0}, "on_each_pair's_order": {"agree": 1, "disagree": 0}}, "HSE06 against r²SCAN": {"on_each_member's_sign": {"agree": 2, "disagree": 0}, "on_each_pair's_order": {"agree": 1, "disagree": 0}, "mean_difference": -0.015, "mean_absolute_difference_as_percent_of_the_mean_size": 0.3, "mean_absolute_difference_in_changes_between_members_as_percent_of_their_mean_size": 1.7}, "PBEsol against r²SCAN": {"on_each_member's_sign": {"agree": 2, "disagree": 0}, "on_each_pair's_order": {"agree": 1, "disagree": 0}, "mean_difference": 0.08, "mean_absolute_difference_as_percent_of_the_mean_size": 1.7, "mean_absolute_difference_in_changes_between_members_as_percent_of_their_mean_size": 6.8}}}, {"quantity": "C 1s binding energy from the clean face's vacuum level, in eV", "methods_and_checks": ["Plane-wave PAW DFT in VASP 6.6.1, as the difference of total energies with and without a core hole, corrected on a surface for the hole's periodic images. Each functional takes the same structure, which r²SCAN+rVV10 in our DFT code relaxed, mostly from a learned potential's proposal. Each element's binding energies are tied to one measured line, so the functionals' agreement on their size shows little, and it's their changes between members that test them. The runs have a frozen core, and on our test molecules r²SCAN's 2p shifts of Al, Si, P and S were on average 6 to 7% larger than all-electron PySCF's, by up to 0.6 eV, and some metals' were off by as large a share or more. A small shift whose initial- and final-state parts nearly cancel can be off by a larger one. A member with unlike atoms of an element gives the sort that its note names. Unless the quantity names an element, that atom can be of another element from one member to the next, as the one that binds comes first. Outside metals each face has its own zero, its vacuum level, so a change of binding energy between faces includes that of their potentials, and spectra wouldn't show it as it stands. Members can differ in their site and coverage, and their own records have the known errors."], "members": [{"member": "bare AlN(10-10)", "note": "1s of C in CO2, bonded to 2 O, and to N of the surface; its own record has a doubt; its sort is unchecked against measurements. Its energy was slow to settle, probably as electrons drifted into a level that the hole pulls down, so every functional's value may include some or all of that transfer.", "r²SCAN": 294.2, "HSE06": 294.46, "PBEsol": 294.03}, {"member": "bare GaN(10-10)", "note": "1s of C in CO2, bonded to 2 O, and to N of the surface; its own record has a doubt; its sort is unchecked against measurements. Its energy was slow to settle, probably as electrons drifted into a level that the hole pulls down, so every functional's value may include some or all of that transfer.", "r²SCAN": 293.72, "HSE06": 293.98, "PBEsol": 293.58}], "agreement": {"margin": 0.1, "all methods": {"on_each_member's_sign": {"agree": 2, "disagree": 0}, "on_each_pair's_order": {"agree": 1, "disagree": 0}}, "HSE06 against r²SCAN": {"on_each_member's_sign": {"agree": 2, "disagree": 0}, "on_each_pair's_order": {"agree": 1, "disagree": 0}, "mean_difference": 0.26, "mean_absolute_difference_as_percent_of_the_mean_size": 0.1, "mean_absolute_difference_in_changes_between_members_as_percent_of_their_mean_size": 0.0}, "PBEsol against r²SCAN": {"on_each_member's_sign": {"agree": 2, "disagree": 0}, "on_each_pair's_order": {"agree": 1, "disagree": 0}, "mean_difference": -0.155, "mean_absolute_difference_as_percent_of_the_mean_size": 0.1, "mean_absolute_difference_in_changes_between_members_as_percent_of_their_mean_size": 6.2}}}, {"quantity": "shift from free CO2's C bonded to 2 O, in eV", "methods_and_checks": ["Plane-wave PAW DFT in VASP 6.6.1, as the difference of total energies with and without a core hole, corrected on a surface for the hole's periodic images. Each functional takes the same structure, which r²SCAN+rVV10 in our DFT code relaxed, mostly from a learned potential's proposal. Each element's binding energies are tied to one measured line, so the functionals' agreement on their size shows little, and it's their changes between members that test them. The runs have a frozen core, and on our test molecules r²SCAN's 2p shifts of Al, Si, P and S were on average 6 to 7% larger than all-electron PySCF's, by up to 0.6 eV, and some metals' were off by as large a share or more. A small shift whose initial- and final-state parts nearly cancel can be off by a larger one. A member with unlike atoms of an element gives the sort that its note names. Unless the quantity names an element, that atom can be of another element from one member to the next, as the one that binds comes first. Outside metals each face has its own zero, its vacuum level, so a change of binding energy between faces includes that of their potentials, and spectra wouldn't show it as it stands. Members can differ in their site and coverage, and their own records have the known errors."], "members": [{"member": "bare AlN(10-10)", "note": "1s of C in CO2, bonded to 2 O, and to N of the surface; counted from free CO2's C bonded to 2 O; its own record has a doubt; its sort is unchecked against measurements. Its energy was slow to settle, probably as electrons drifted into a level that the hole pulls down, so every functional's value may include some or all of that transfer.", "r²SCAN": -3.43, "HSE06": -3.45, "PBEsol": -3.35}, {"member": "bare GaN(10-10)", "note": "1s of C in CO2, bonded to 2 O, and to N of the surface; counted from free CO2's C bonded to 2 O; its own record has a doubt; its sort is unchecked against measurements. Its energy was slow to settle, probably as electrons drifted into a level that the hole pulls down, so every functional's value may include some or all of that transfer.", "r²SCAN": -3.91, "HSE06": -3.93, "PBEsol": -3.8}], "agreement": {"margin": 0.1, "all methods": {"on_each_member's_sign": {"agree": 2, "disagree": 0}, "on_each_pair's_order": {"agree": 1, "disagree": 0}}, "HSE06 against r²SCAN": {"on_each_member's_sign": {"agree": 2, "disagree": 0}, "on_each_pair's_order": {"agree": 1, "disagree": 0}, "mean_difference": -0.02, "mean_absolute_difference_as_percent_of_the_mean_size": 0.5, "mean_absolute_difference_in_changes_between_members_as_percent_of_their_mean_size": 0.0}, "PBEsol against r²SCAN": {"on_each_member's_sign": {"agree": 2, "disagree": 0}, "on_each_pair's_order": {"agree": 1, "disagree": 0}, "mean_difference": 0.095, "mean_absolute_difference_as_percent_of_the_mean_size": 2.6, "mean_absolute_difference_in_changes_between_members_as_percent_of_their_mean_size": 6.3}}}, {"quantity": "shift from the substrate's own line, of a surface atom that the species has changed, in eV", "methods_and_checks": ["Plane-wave PAW DFT in VASP 6.6.1, as the difference of total energies with and without a core hole, corrected on a surface for the hole's periodic images. Each functional takes the same structure, which r²SCAN+rVV10 in our DFT code relaxed, mostly from a learned potential's proposal. Each element's binding energies are tied to one measured line, so the functionals' agreement on their size shows little, and it's their changes between members that test them. The runs have a frozen core, and on our test molecules r²SCAN's 2p shifts of Al, Si, P and S were on average 6 to 7% larger than all-electron PySCF's, by up to 0.6 eV, and some metals' were off by as large a share or more. A small shift whose initial- and final-state parts nearly cancel can be off by a larger one. A member with unlike atoms of an element gives the sort that its note names. Unless the quantity names an element, that atom can be of another element from one member to the next, as the one that binds comes first. Outside metals each face has its own zero, its vacuum level, so a change of binding energy between faces includes that of their potentials, and spectra wouldn't show it as it stands. Members can differ in their site and coverage, and their own records have the known errors."], "members": [{"member": "bare AlN(10-10)", "note": "2p3/2 of surface Al bonded to 3 N, and to O of the species; the mean of 1 at 0.88 and 1 at 1.61 in r²SCAN; its sort is unchecked against measurements", "r²SCAN": 1.24, "HSE06": 1.3, "PBEsol": 1.17}, {"member": "bare GaN(10-10)", "note": "2p3/2 of surface Ga bonded to 3 N, and to O of the species; the mean of 1 at 0.55 and 1 at 1.09 in r²SCAN; its sort is unchecked against measurements", "r²SCAN": 0.82, "HSE06": 0.92, "PBEsol": 0.75}], "agreement": {"margin": 0.1, "all methods": {"on_each_member's_sign": {"agree": 2, "disagree": 0}, "on_each_pair's_order": {"agree": 1, "disagree": 0}}, "HSE06 against r²SCAN": {"on_each_member's_sign": {"agree": 2, "disagree": 0}, "on_each_pair's_order": {"agree": 1, "disagree": 0}, "mean_difference": 0.08, "mean_absolute_difference_as_percent_of_the_mean_size": 7.8, "mean_absolute_difference_in_changes_between_members_as_percent_of_their_mean_size": 9.5}, "PBEsol against r²SCAN": {"on_each_member's_sign": {"agree": 2, "disagree": 0}, "on_each_pair's_order": {"agree": 1, "disagree": 0}, "mean_difference": -0.07, "mean_absolute_difference_as_percent_of_the_mean_size": 6.8, "mean_absolute_difference_in_changes_between_members_as_percent_of_their_mean_size": 0.0}}}]}